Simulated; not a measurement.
{"formula": "CuTiPSe5", "space_group": "P-1", "property": "point defect", "of": {"defect": "Cu on Ti's site", "site": ["Ti", "2i", 0.2256, 0.4997, 0.4998]}, "method": {"name": "HSE06 supercell at one k-point, with the atoms held where r²SCAN+rVV10 left them after a search in PBEsol, and corrected for its size", "program": "VASP 6.6.1, with our DFT code for the band gap and the permittivities, and pydefect 0.10.1 for the correction"}, "notes": ["Charges from +1 to −3 were calculated, in a supercell of 96 atoms whose images lie 11.4 Å apart. There, at one mean-value k-point, away from Γ, VASP relaxed 21 defect structures with PBEsol, and then, with r²SCAN+rVV10, the best at each charge that the defect held. A relaxation stops, often at its first step in the second functional, once it is predicted to gain under 4 meV more in the first or 8 meV in the second, and that gain is counted. One that runs out of steps may have up to 50 meV left. The size correction (after Kumagai and Oba) uses a static permittivity of 6.7 to 19.0 by axis, from our DFT code's perturbation theory with r²SCAN. That functional gives this crystal a direct gap of only 0.40 eV, so the permittivity is a rough one, from a coarse k-mesh that avoids the points of high symmetry. Of two sites it is on the one that is lowest at a charge of −3, by 0.08 eV in PBEsol. Its other charges were started only there, and on another site its levels may differ.", "VASP then ran HSE06 on five of the defect's structures and on the perfect cell, with the atoms held. Those are the states that were stable in r²SCAN or might become so, with any other spin that lay lowest in PBEsol but that neither of the two could hold, and the hybrid hasn't tested any other charge. The valence-band top is the perfect cell's highest level, moved by r²SCAN's step from its k-point to the true top, and the gap of 0.9 eV is HSE06's by our DFT code.", "Each charge's spin was chosen at a k-point that splits degenerate levels, and in PBEsol unless another came close there, so a higher one may be the true one. Only the nearest neighbours are listed, so longer bonds may be left out.", "The remaining notes are on the crystal's structure and ground state.", "r²SCAN+rVV10 puts Cu's and Ag's filled d levels too high, so such a compound's gap is typically 0.6 to 1.1 eV too narrow, and can close."], "caution": "Some of these results are doubtful; see the notes after them.", "values": {"host_band_gap_eV": 0.93, "stable_charges": [0, -1, -2], "further_charges_may_be_stable": true, "transition_levels": [{"charges": "0/-1", "above_valence_band_eV": null, "below_conduction_band_eV": null}, {"charges": "-1/-2", "above_valence_band_eV": 0.6, "below_conduction_band_eV": 0.33}]}, "structure": {"cell": {"a": 7.29, "b": 7.202, "c": 15.276, "alpha": 78.32, "beta": 89.96, "gamma": 76.75}, "sites": [["Cu", "2i", 0.0355, 0.3471, 0.3714], ["Cu", "2i", 0.447, 0.732, 0.8628], ["Ti", "2i", 0.2256, 0.4997, 0.4998], ["Ti", "2i", 0.2727, 0.5028, 0.9999], ["P", "2i", 0.0649, 0.2148, 0.1554], ["P", "2i", 0.4636, 0.6578, 0.6478], ["Se", "2i", 0.0088, 0.4596, 0.8848], ["Se", "2i", 0.0616, 0.2289, 0.529], ["Se", "2i", 0.0925, 0.0806, 0.2943], ["Se", "2i", 0.1534, 0.8667, 0.9257], ["Se", "2i", 0.2516, 0.5549, 0.3283], ["Se", "2i", 0.275, 0.4438, 0.6717], ["Se", "2i", 0.3191, 0.1395, 0.0716], ["Se", "2i", 0.4122, 0.8996, 0.7113], ["Se", "2i", 0.4393, 0.7597, 0.4997], ["Se", "2i", 0.4754, 0.612, 0.1003]], "relaxed_in": "r²SCAN+rVV10", "starting_structure": "a guess, made by putting other elements into another crystal's structure, and relaxing or resizing it with learned potentials"}, "ground_state": {"method": "r²SCAN+rVV10", "program": "our DFT code", "energy_above_hull_meV_per_atom": 0, "magnetic_order": "none"}, "notes_on_the_results": {"notes": ["A carrier is widely spread in the hybrid. In so small a cell its exchange with itself and the size correction then make its level too deep, so that isn't settled. In our tests such acceptors came out 0.15 to 0.35 eV deeper than measured.", "A charge of +1 isn't counted, since its last carriers are probably the band's own, which only so small a cell holds near the defect.", "As the Fermi level rises through the gap, the defect's charge seems to go from +1 to 0, then −1, then −2. (+1/0) isn't settled, and came out 0.06 eV above the valence-band top and 0.88 eV below the conduction-band bottom. (0/−1) isn't settled, and came out 0.16 eV above the valence-band top and 0.77 eV below the conduction-band bottom. (−1/−2) lies 0.60 eV above the valence-band top and 0.33 eV below the conduction-band bottom.", "Counting from the valence-band top, the study from r²SCAN+rVV10's energies, in the same gap, has (0/−1) at 0.04 eV; (−1/−2) at 0.72 eV.", "At a charge of −2, with one unpaired electron and 42% of the atoms' spin on one Cu, it has 5 Se at 2.48 to 2.60 Å and 2 Cu at 2.98 to 3.12 Å, where Ti had 6 Se at 2.48 to 2.71 Å and 2 Cu at 2.93 Å (of which 1 Se is now 3.22 Å away). At a charge of −1, with two unpaired electrons and 50% of the atoms' spin on one Cu and two Se, it has 6 Se at 2.50 to 3.02 Å and 1 Cu at 3.03 Å, where Ti had 6 Se at 2.48 to 2.71 Å and 2 Cu at 2.93 Å (of which 1 Cu is now 3.16 Å away). At a charge of 0, with three unpaired electrons and 57% of the atoms' spin on one Cu and five Se, it has 6 Se at 2.50 to 3.04 Å and 1 Cu at 3.02 Å, where Ti had 6 Se at 2.48 to 2.71 Å and 2 Cu at 2.93 Å (of which 1 Cu is now 3.16 Å away). At a charge of +1, with two unpaired electrons and 42% of the atoms' spin on one Cu and four Se, it has 6 Se at 2.51 to 2.75 Å and 1 Cu at 3.12 Å, where Ti had 6 Se at 2.48 to 2.71 Å and 2 Cu at 2.93 Å (of which 1 Cu is now 3.16 Å away).", "At a charge of +1 and 0 a carrier has a wide orbital, which in so small a cell gains up to 0.06 eV too much by exchange with itself, so it may be bound that much less.", "Where Cu has a partly filled d or f shell, its levels are less sure, since its structures and spins come from semilocal functionals, and a hybrid too can misplace such a shell. Not every starting structure settled in the search for a distortion that traps a hole at a charge of −3, so a lower state at a charge of −2 may have been missed.", "The closed shell at a charge of −3 didn't come out stable, but may be, since in r²SCAN the size correction and the valence-band top's move to HSE06's come to over two thirds of its level's height.", "In r²SCAN another spin lay about as low at a charge of 0 and −1. The hybrid may not have been run with that spin, so such a charge may be more stable than it seems here."], "on_the_method": {"known_error": "This sort of defect wasn't checked systematically, but donors' levels deeper than 0.1 eV were 0.3 eV from measured ones on average, and anion vacancies' 0.5 eV."}}, "run_times": {"this_property": ["Our DFT code, r²SCAN single point, 2 runs (32 atoms): 12 s (16 k-points) and 31 s (60 k-points) on 16 vCPUs (AMD EPYC).", "Our DFT code, r²SCAN single point with band energies, 3 runs (32 atoms): from 21 s (24 k-points, bands at 4 k-points) to 87 s (36 k-points, bands at 134 k-points) on 16 vCPUs, summing to 2.4 min.", "Our DFT code, HSE06 single point with band energies (32 atoms, 12 k-points, bands at 2 k-points): 5.8 min on 32 vCPUs (Intel Xeon).", "Our DFT code, HSE06 single point (32 atoms, 12 k-points): 4.2 min on 32 vCPUs (Intel Xeon).", "Our DFT code, r²SCAN DFPT permittivity and Born charges with their ground state (32 atoms, 12 k-points): 32 min on 16 vCPUs (AMD EPYC).", "Our DFT code, r²SCAN DFPT Γ-point phonons with their ground state (32 atoms, 12 k-points): 2.6 min on 16 vCPUs (AMD EPYC).", "pydefect, finite-size charge corrections, 27 runs: 2 to 4 s each on 4 vCPUs, summing to 67 s.", "Its runs, timed or not, include those on the perfect crystal, and the semilocal search for the defect's structures."]}}